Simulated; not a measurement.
{"property": "capture of carriers at a defect's level", "host": "α-quartz SiO₂", "formula": "SiO2", "space_group": "P3_221", "defect": "Al on a site of Si next to Mg on a site of Si", "symbol": "Al_Si–Mg_Si", "level": "(-1/-2)", "series": ["Capture at the levels of Al_Si–Mg_Si in α-quartz SiO₂", "Capture at the (-1/-2) level of Al_Si in α-quartz SiO₂, alone and with a neighbouring defect", "Capture at the (-1/-2) level of Mg_Si in α-quartz SiO₂, alone and with a neighbouring defect"], "method": "Every value is calculated by DFT, and not measured, in our plane-wave PAW DFT code. Each is under its method's name: the screened hybrid HSE06; DD-r²SCAN, which is r²SCAN with a share of 1/ε∞ = 0.417 of unscreened exact exchange; the middle-range hybrid HISS; or plain r²SCAN, whose gap is too narrow. The cell has 144 sites, on r²SCAN's lattice, with one mean-value k-point and smooth cutoffs centred on 510 eV (HSE06 and HISS) and 540 eV (DD-r²SCAN and r²SCAN). Each charge's start came from a search of many sites, shapes and spins in r²SCAN and HSE06, on an earlier build. HSE06 relaxed those starts. To find two states that a downhill path joins, one charge's structure is then given the other charge and relaxed. Each method relaxed both states at those spins, and followed each along the line through the minima, with closed shells kept unpolarised. Lower electronic states were searched for at both minima's structures, and not at the other points. The points take a looser SCF tolerance than the default, which moved a test's energy by under 0.2 meV. Where the carrier leaves its orbital on the defect, the difference of the two curves is extended as a straight line. Levels have Kumagai and Oba's correction (Phys. Rev. B 89, 195205), and count from that method's own band edges. The ions beyond the cell are added, as a second vibration that a point charge displaces, to the relaxation energies, Huang–Rhys factors, light, barriers and cross-sections. Cross-sections follow Alkauskas, Yan and Van de Walle (Phys. Rev. B 90, 075202), on each method's anharmonic curves. All take HSE06's electron–phonon coupling with the bands within 26 meV of the edge, uncorrected for the cell's charge, and a point charge's Sommerfeld factor at HSE06's harmonic mean mass. That analysis is by our own code. There is no spin–orbit coupling, dispersion term, vibrational entropy or narrowing of the gap by vibrations.", "lab_check": {"result": "This kind missed most of the marks that were set before it was compared with measurements. Only its levels passed. The figures are HSE06's, mostly for Si, Ge and GaN, and no gate oxide or silicon nitride was checked.", "levels": "Passed in HSE06 and DD-r²SCAN, and missed in the other two. 55 of 57 were found, and missed by 0.13 eV on average (10% of the gap), and by up to 0.67. DD-r²SCAN's missed by 0.13, HISS's by 0.18 and r²SCAN's by 0.28. Differences within a host missed by 0.14 eV, which is 90% of their mean size, though those over 0.2 eV had the right sign in 93% of pairs. The only three in oxides (Ga₂O₃ and ZnO) were all about 0.4 eV too shallow (34 to 71% of their depth). HSE06's gaps of GaN and AlN are 8% too narrow, and the other hybrids' 5 to 16% too wide. Oxides' gaps may be further off.", "relaxation_energies": "Missed. 20 were too large by 0.17 eV on average (53% of the measured mean), as an offset and not a factor, and the other hybrids' were larger still. In GaN about 0.07 eV of that comes from how the measured ones are defined. Changes within a host were good to 28%, and those over 0.1 eV had the right sign in 96% of pairs. Ten phonon energies were 37% too low, largely as they leave out the ions beyond the cell.", "light": "Missed. All 16 energies were too low, by 0.45 eV on average (17%; DD-r²SCAN's missed by 12% and HISS's by 11%) and by up to 1.3 in ZnO, though changes over 0.2 eV within a host all had the right sign. Ten widths in GaN were within 11% on average, but their order was unreliable.", "cross_sections": "Missed badly. 30 of 44 got a value. The 16 that release under three times their relaxation energy were off by a median factor of 10, and by up to 10⁵. The other 14 were off by a median factor of about 6,000, and by up to 10¹⁰ or more, nearly all too low, as were all 7 at attractive centres.", "barriers": "Missed. The cross-sections' own had a value for only 11, which missed by 0.02 eV on average, or as much as their size. Of the 16 classical barriers on the curves, 8 were under 0.1 eV, and the rest were 0.12 to 2.3 eV. So a high barrier or a small cross-section here doesn't show that the real capture is slow."}, "known_error": "A random sample, of 69 levels of 25 defects, was repeated in HSE06 in a cell about twice as large, at one k-point. In gaps over 2 eV the levels moved by 0.3% of the gap on average, the relaxation energies by 1.5% of their mean and the barriers by 5% of theirs. In narrower gaps those were 1.3%, 7% and 27%, the last mostly in a few cases. Cross-sections typically moved under twofold, but at worst by over 10⁵ (in Ge). By the later, fuller set of those repeats, about one in nine distances between the minima, and one in seven Huang–Rhys factors, moved by 10% or more. Searching 26 crossings in all coordinates changed their barriers by about 20% of their mean, and lowered 5 by over 0.1 eV. In a small cell, VASP's HSE06 repeated 172 sums of the two relaxation energies to 0.3% of their mean in the wider gaps, and to 0.5% in the narrower. In one more it ended in another electronic state, and was 55% higher. A barrier that rests on an extended curve is rough. Searching 61 defects again, with three times the random moves, found a lower state at 7 of their 183 stable charges (4%).", "definitions": "Q is the mass-weighted distance along the straight line from the higher charge's minimum (x = 0) to the lower's (x = 1). A charge's relaxation energy is its energy at the other's structure above its own minimum. Its phonon energy is from the cell's curvature along Q about that minimum, and its Huang–Rhys factor counts the phonons in its relaxation. A barrier on the curves is the least classical energy at which the two states meet, with the carrier at its band's edge. Tunnelling or a crossing off the line can make a real activation energy far lower, and a repulsive centre's field adds to it. Marcus's is (released − λ)²/4λ, for the mean relaxation energy λ, where the two are within twofold. A capture is inverted if it releases more than the final charge's relaxation energy. Light's energies are vertical ones, between the level and that band's edge. They're given where they lie in the gap and both charges keep the carrier on the defect, and don't show that it glows. A width is at half height, for a Gaussian. It takes one vibration along the line for all those in the cell, and so is narrower than they would give wherever soft and stiff ones both take part. A cross-section is for direct capture by many phonons alone, into one final structure, and is the coefficient over √(3kT/m), with the density-of-states mass. It leaves out capture through excited or hydrogen-like states, other vibrations, Auger capture and light, so a real one can be far larger. The carrier is taken to be in its band, though many oxides trap holes by themselves. A host's atom between the sites, with an empty site beside it, has sometimes just swung aside by about 1 Å, with its bonds whole. A small v is a vacancy.", "notes_with_values_in_HSE06_unless_they_name_another_method": ["Some of these results are doubtful; see the notes after them."], "band_gap_eV": {"HSE06": 7.82, "DD-r²SCAN": 10.58, "HISS": 8.97, "r²SCAN": 6.61}, "level_above_valence_band_eV": {"HSE06": 3.38, "DD-r²SCAN": 4.74, "HISS": 3.98, "r²SCAN": 2.34}, "distance_between_the_minima_u½Å": {"HSE06": 9.49, "DD-r²SCAN": 9.67, "HISS": 9.67, "r²SCAN": 9.24}, "longest_move_of_an_atom_Å": {"HSE06": 0.96, "DD-r²SCAN": 0.98, "HISS": 0.96, "r²SCAN": 0.93}, "part_of_each_relaxation_energy_from_ions_beyond_the_cell_eV": 0.33, "states": [{"charge": -1, "net_spin_μB": 0, "structure_in_HSE06": "One Mg lies 0.64 Å from a 4-fold site of Si, with 4 O at 1.80 to 2.03 Å. One Al lies 0.38 Å from a 4-fold site of Si, with 4 O at 1.69 to 1.88 Å. Those two atoms are 3.12 Å apart. Of the host's other atoms, these have drawn together: O–O from 2.65 to 1.47 Å.", "relaxation_energy_eV": {"HSE06": 2.83, "DD-r²SCAN": 3.97, "HISS": 3.73, "r²SCAN": 1.71}, "phonon_energy_meV": {"HSE06": 60, "DD-r²SCAN": 62, "HISS": 65, "r²SCAN": 54}, "Huang_Rhys_factor": {"HSE06": 44.0, "DD-r²SCAN": 61.0, "HISS": 55.0, "r²SCAN": 28.0}}, {"charge": -2, "net_spin_μB": 1, "structure_in_HSE06": "One Mg lies on a 4-fold site of Si, with 4 O at 1.86 to 1.98 Å. One Al lies on a 4-fold site of Si, with 4 O at 1.71 to 1.79 Å. Those two atoms are 3.32 Å apart.", "relaxation_energy_eV": {"HSE06": 5.31, "DD-r²SCAN": 6.05, "HISS": 5.94, "r²SCAN": 4.88}, "phonon_energy_meV": {"HSE06": 20, "DD-r²SCAN": 20, "HISS": 20, "r²SCAN": 19}, "Huang_Rhys_factor": {"HSE06": 260.0, "DD-r²SCAN": 290.0, "HISS": 280.0, "r²SCAN": 240.0}}], "electron_capture": {"reaction": "Al_Si–Mg_Si(-1) + e⁻ → Al_Si–Mg_Si(-2)", "centre": "repulsive", "energy_released_eV": {"HSE06": 4.44, "DD-r²SCAN": 5.84, "HISS": 4.99, "r²SCAN": 4.26}, "barrier_on_the_curves_eV": {"HSE06": 0.05, "DD-r²SCAN": 0.0, "HISS": 0.05, "r²SCAN": 0.02}, "Marcus's_barrier_eV": {"HSE06": 0.01, "DD-r²SCAN": 0.03, "HISS": 0.0}, "absorbed_light_that_frees_the_carrier_eV": {"HSE06": 7.28, "DD-r²SCAN": 9.81, "HISS": 8.72, "r²SCAN": 5.97}, "doubts_on_the_cross_section": "In HSE06, HISS and r²SCAN the curves cross close to the minimum at which the coupling was taken, where a coupling that is linear in the move vanishes, so the cross-section may be off tenfold or more, mostly by being too small. A point charge overstates the repulsion of so heavy or weakly screened a carrier.", "direct_multiphonon_cross_section_at_300_K_cm²": {"HSE06": 2.7e-22, "HISS": 2.3e-22, "r²SCAN": 3.3e-22}, "its_range_among_the_hybrids_in_decades": 0.1, "in_HSE06": {"coupling_eV_per_u½Å": 0.016, "coupling_taken_at": "Al_Si–Mg_Si(-1)", "Sommerfeld_factor_at_300_K": 3.5e-05, "coefficient_at_300_K_cm³_per_s": 4.6e-15, "cross_section_cm²": {"150 K": 9.3e-24, "450 K": 1.4e-21}, "its_activation_energy_near_300_K_eV": 0.11}}, "hole_capture": {"reaction": "Al_Si–Mg_Si(-2) + h⁺ → Al_Si–Mg_Si(-1)", "centre": "attractive", "energy_released_eV": {"HSE06": 3.38, "DD-r²SCAN": 4.74, "HISS": 3.98, "r²SCAN": 2.34}, "barrier_on_the_curves_eV": {"HSE06": "not found, as the level stops moving", "DD-r²SCAN": "not found, as the level stops moving", "HISS": 0.04, "r²SCAN": "not found, as the level stops moving"}, "Marcus's_barrier_eV": {"HSE06": 0.03, "DD-r²SCAN": 0.0, "HISS": 0.04}, "emitted_light_eV": {"HSE06": 0.55, "DD-r²SCAN": 0.77, "HISS": 0.25, "r²SCAN": 0.64}, "no_cross_section": "No usable electron–phonon coupling was obtained."}, "agreement_between_methods": {"the_level_lies": {"in the gap's lower half": "HSE06, DD-r²SCAN, HISS and r²SCAN"}, "the_electron's_capture_is": {"not inverted": "HSE06, DD-r²SCAN, HISS and r²SCAN"}, "the_hole's_capture_is": {"inverted": "HSE06, DD-r²SCAN, HISS and r²SCAN"}, "range_of_λ_among_the_hybrids_as_percent_of_its_mean": 20}, "atoms_in_HSE06": {"orbital_that_takes_the_carrier": "By Löwdin's projections at x = 0.5 and one k-point, which can make like atoms differ, it has 48% on O6 (mostly p) and 30% on O7 (mostly p), and 1% on the half of the atoms that is furthest from the defect.", "bonds_and_near_distances_that_change_most_Å_from_-1_to_-2": ["O7–O6 1.471 → 3.074", "O7–Mg1 2.032 → 1.865", "Si1–O7 1.672 → 1.547", "O6–Al1 1.877 → 1.786", "O4–Mg1 1.799 → 1.869", "O8–Si1 1.586 → 1.638"], "columns": "atom | place at x = 0, in Å from the defect's middle | move to x = 1, in Å | moments at x = 0 and 1, in μB | Bader charges likewise", "nearest_atoms": ["Mg1 | -1.32 0.55 -0.62 | 0.04 -0.40 -0.39 | 0.00 0.02 | 1.76 1.75", "Al1 | 1.32 -0.55 0.62 | 0.08 0.23 0.27 | 0.00 0.03 | 2.58 2.58", "O1 | 0.54 -1.88 1.33 | 0.07 0.13 0.06 | 0.00 0.00 | -1.68 -1.68", "O2 | 2.93 -0.75 0.11 | 0.02 0.14 0.10 | 0.00 0.02 | -1.68 -1.67", "O3 | 1.24 0.86 1.65 | 0.11 -0.01 0.50 | 0.00 0.02 | -1.68 -1.67", "O4 | -1.80 1.85 -1.77 | -0.03 0.00 0.20 | 0.00 0.00 | -1.67 -1.66", "O5 | -2.24 -0.43 0.62 | 0.03 -0.09 -0.15 | 0.00 0.00 | -1.66 -1.66", "O6 | 0.45 -0.24 -1.01 | 0.14 0.76 0.55 | 0.00 0.88 | -0.83 -0.91", "O7 | -0.60 -1.05 -1.65 | -0.57 -0.02 -0.77 | 0.00 0.01 | -0.91 -1.65", "O8 | 1.00 -3.00 -1.71 | -0.30 0.16 0.06 | 0.00 0.00 | -1.67 -1.68", "Si1 | 0.03 -2.21 -2.67 | -0.27 -0.02 -0.17 | 0.00 0.00 | 3.34 3.33"]}, "curves_in_HSE06": {"columns": "x | Q in u½Å | the cell's energy in eV above its own minimum, of Al_Si–Mg_Si(-1) | of Al_Si–Mg_Si(-2). Brackets mark a point that the curve leaves out, as one charge's electrons are changing their state there or before it, and a dash one that wasn't obtained.", "points": ["-0.22 | -2.05 | 2.653 | –", "-0.17 | -1.61 | 1.442 | –", "-0.12 | -1.13 | 0.623 | –", "-0.09 | -0.81 | 0.288 | (5.937)", "0.00 | 0.00 | 0.000 | 4.974", "0.12 | 1.19 | 0.360 | 2.852", "0.25 | 2.37 | 1.045 | 1.659", "0.38 | 3.56 | 1.695 | 1.039", "0.50 | 4.74 | 2.123 | 0.681", "0.62 | 5.93 | 2.338 | 0.426", "0.75 | 7.12 | 2.392 | 0.216", "0.88 | 8.30 | 2.425 | 0.061", "1.00 | 9.49 | 2.500 | 0.000", "1.20 | 11.34 | 2.807 | 0.179", "1.35 | 12.84 | 3.274 | 0.612", "1.53 | 14.49 | (4.037) | 1.407", "1.71 | 16.20 | (5.148) | 2.610"]}, "host_crystal": {"primitive_cell_Å": ["4.9192 0.0000 0.0000", "-2.4596 4.2602 0.0000", "0.0000 0.0000 5.4160"], "supercell_matrix": [[-2, 1, 0], [-2, -3, 0], [2, 1, 2]], "nearest_image_Å": 13, "means_over_directions_in_r²SCAN": {"optical_permittivity": 2.4, "static_permittivity": 4.5, "mean_longitudinal_optical_phonon_meV": 124}, "masses_of_one_band_and_valley_in_HSE06": {"electron": {"density_of_states": 0.49, "harmonic_mean": 0.49}, "hole": {"density_of_states": 4.2, "harmonic_mean": 3.0}}}, "notes_on_the_results": {"notes_with_values_in_HSE06_unless_they_name_another_method": ["At the other charge's structure Al_Si–Mg_Si(-1) has a lower electronic state than the one whose values are given: by 1.31 eV in HSE06 (net spin 2 μB), 2.28 eV in DD-r²SCAN (net spin 2 μB), 1.82 eV in HISS (net spin 2 μB) and 0.84 eV in r²SCAN (net spin 2 μB).", "This Al_Si–Mg_Si(-2) lies 0.03 eV above the lowest that was found at that charge. The level between the two charges' lowest states is at 3.35 eV from the valence band's edge.", "In the search for starts this pair at -2 lay above its separated parts at every Fermi level, so there it isn't bound, and would last only while they can't move.", "In HSE06, DD-r²SCAN and r²SCAN the level stops moving along the line before it reaches the valence band. An excited state, which an extended curve may follow, or other motions could still take it there, so this doesn't show that holes are captured slowly.", "In HSE06, DD-r²SCAN, HISS and r²SCAN an atom moves by over 0.6 Å, so one straight vibration describes the change only roughly.", "A level that involves a strongly relaxed state can depend on the cell. "]}, "run_times": ["HSE06 relaxation and search for lower electronic states in our DFT code, 3 runs (144 atoms): 19 to 33 s each on one H100.", "HSE06 in our DFT code: both charges' relaxations, the points of both curves, and the searches for lower electronic states (144 atoms): 175 s on one H100.", "HSE06 relaxation of the perfect supercell, and band edges in the primitive cell, in our DFT code (144 atoms): 15 s on one H200.", "HSE06 electron–phonon couplings with the band edges in our DFT code (144 atoms): 56 s on one H100.", "DD-r²SCAN in our DFT code: both charges' relaxations, the points of both curves, and the searches for lower electronic states (144 atoms): 330 s on one H100.", "DD-r²SCAN relaxation of the perfect supercell, and band edges in the primitive cell, in our DFT code (144 atoms): 14 s on one H200.", "HISS in our DFT code: both charges' relaxations, the points of both curves, and the searches for lower electronic states (144 atoms): 344 s on one H100.", "HISS relaxation of the perfect supercell, and band edges in the primitive cell, in our DFT code (144 atoms): 24 s on one H200.", "r²SCAN in our DFT code: both charges' relaxations, the points of both curves, and the searches for lower electronic states (144 atoms): 727 s on 32 vCPUs (AMD EPYC 9755).", "r²SCAN relaxation of the perfect supercell, and band edges in the primitive cell, in our DFT code (144 atoms): 10 s on 32 vCPUs (AMD EPYC)."]}